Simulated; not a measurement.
{"formula": "Ba3FeF9", "space_group": "Pnma", "property": "refractive index and optical absorption", "method": {"name": "r²SCAN+U by independent particles, moved to HSE06's gap, without excitons, local fields, phonons or spin–orbit coupling", "program": "dft", "known_error": "We have no test on magnets, and in our tests on 54 other crystals with direct gaps over 1.2 eV, it missed the refractive index measured below the gap by 3% on average."}, "notes": ["In a magnet one shift for all transitions is crude, and those within an ion's own shell, which colour many such crystals, are missing.", "The onsets share the error of HSE06's gap. In our tests on 44 magnetic insulators of 3d metals, HSE06 missed the measured gap, mostly an edge of absorption, by 0.7 eV on average, and was usually too wide.", "The remaining notes are on the crystal's structure and ground state.", "In our tests on five chlorides and bromides, the gap in r²SCAN with a U was up to 1.5 eV too narrow. We have tested no fluoride, whose gap may be several eV too narrow.", "r²SCAN+U can choose the wrong magnetic order, or give one to a crystal that really has none."], "caution": "The crystal's structure or ground state is in some doubt; see the notes after the results.", "values": {"refractive_index_at_long_wavelengths": 1.54, "electronic_permittivity": 2.36, "refractive_index_at_589_nm": 1.55, "refractive_index_at_589_nm_by_polarisation": {"along a": 1.55, "along b": 1.54, "along c": 1.55}, "birefringence_at_long_wavelengths": 0.013, "birefringence_at_589_nm": 0.014, "abbe_number": 71, "onset_of_direct_absorption_at_1_per_μm_eV": 5.71, "onset_above_band_gap_eV": 0.44, "onset_of_direct_absorption_at_10_per_μm_eV": 6.81, "direct_absorption_at_589_nm_per_μm": 0, "efficiency_of_an_ideal_solar_cell_0.5_μm_thick_by_direct_absorption_percent": 0.0}, "structure": {"cell": {"a": 10.196, "b": 5.63, "c": 14.982}, "sites": [["Ba", "4c", 0.0534, 0.25, 0.1001], ["Ba", "4c", 0.1713, 0.25, 0.5398], ["Ba", "4c", 0.2646, 0.25, 0.8224], ["Fe", "4c", 0.479, 0.25, 0.1707], ["F", "4c", 0.1508, 0.25, 0.2736], ["F", "4c", 0.3211, 0.25, 0.0985], ["F", "4c", 0.3485, 0.25, 0.6546], ["F", "8d", 0.0483, 0.004, 0.4098], ["F", "8d", 0.0771, 0.5097, 0.7513], ["F", "8d", 0.1469, 0.0023, 0.9579]], "relaxed_in": "r²SCAN+U (U = 2.5 eV on Fe)", "starting_structure": "a guess, made by putting other elements into another crystal's structure, and relaxing or resizing it with learned potentials"}, "ground_state": {"method": "r²SCAN+U", "program": "dft", "energy_above_hull_meV_per_atom": 3, "magnetic_order": "ferromagnetic", "kind_of_order_is_decided_in_this_method": false}, "notes_on_the_results": {"notes": ["Every transition is moved up by 1.45 eV, which makes the least direct gap 5.44 eV, as in HSE06. The band gap in HSE06 is 5.27 eV, and without a phonon or the flip of a spin nothing is absorbed between the two.", "The transition across r²SCAN+U's least direct gap, at Γ, is forbidden or nearly so: its Kane energy 2|p|²/m is under 0.01 eV. The first transition at that point whose mean Kane energy is 1 eV or more lies 1.59 eV higher.", "The polarisations' onsets lie close together: their spread, from where one reaches 1 per μm to where all do, is 0.03 eV.", "Up to 12 eV, the mean ε₂, smoothed by 0.1 eV, has peaks of 0.88 at 7.1 eV, 0.81 at 8.0 eV and 1.0 at 9.3 eV.", "The remaining notes are on the crystal's structure and ground state.", "The magnetic order is undecided, since the lowest states are too close to rank with confidence.", "The gap depends on the order: in r²SCAN+U and on the same k-points, another state, with opposed spins and no net moment, has a gap that is 0.06 eV wider."]}, "run_times": {"this_property": ["HSE06 single point with band energies (52 atoms, 6 k-points, bands at 7 k-points, spin-polarised): 77 s on 32 vCPUs (AMD EPYC).", "r²SCAN+U single point with independent-particle optics (52 atoms, 48 k-points, 24-point k-mesh for the optics, 482 bands, k·p interpolation between the k-points, spin-polarised): 3.4 min on 16 vCPUs (AMD EPYC).", "r²SCAN+U single point with independent-particle optics (52 atoms, 48 k-points, 1 k-point for the optics, 176 empty bands, spin-polarised): 2.9 min on 16 vCPUs (AMD EPYC).", "Together these used 2.4 vCPU-hours."]}}